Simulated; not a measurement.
{"formula": "Ti3NiZn2", "space_group": "P4/mmm", "property": "Bader charges", "method": {"name": "r²SCAN, with Bader's analysis of the density", "program": "our DFT code", "known_error": "In our tests on over 100 crystals, our DFT code's and VASP's mean charges of an element differed by 0.01 e in the median, and by about 0.3 e at most, in perchlorates, where our DFT code's match a calculation with all the electrons."}, "notes": ["Sites are numbered by element in the order of the structure's list, and are given only where an element's atoms differ by 0.05 e or more.", "A Bader charge is not an oxidation state: in a salt it's usually smaller, and in an alloy it also counts how the atoms share the space.", "Our own script averages the atoms' charges, and gives any maximum of the density on a bond between two like atoms of a non-metal or metalloid to those atoms.", "Electrons between the atoms, as in an electride, count as an atom's unless the density has a maximum there.", "The remaining notes are on the crystal's structure and ground state.", "r²SCAN can give a metal moments that are too large, or that the real one lacks, and can choose the wrong order."], "values": {"mean_charges_e": {"Ti": 1.17, "Ni": -1.38, "Zn": -1.06}, "charges_of_unlike_sites_e": {"Ti1": 1.11, "Ti2": 1.2}, "mean_basin_volumes_Å3": {"Ti": 11.4, "Ni": 17.3, "Zn": 18.6}}, "structure": {"cell": {"a": 3.063, "c": 9.457}, "sites": [["Ti", "1a", 0, 0, 0], ["Ti", "2g", 0, 0, 0.3482], ["Ni", "1d", 0.5, 0.5, 0.5], ["Zn", "2h", 0.5, 0.5, 0.1746]], "relaxed_in": "r²SCAN", "starting_structure": "a calculated one from the Alexandria database"}, "ground_state": {"method": "r²SCAN", "program": "our DFT code", "energy_above_hull_meV_per_atom": 40, "magnetic_order": "ferrimagnetic"}, "run_times": {"this_property": ["Our DFT code, r²SCAN single point with Bader charges (6 atoms, 1,024 k-points, spin-polarised): 70 s on 4 vCPUs (Intel Xeon)."]}}